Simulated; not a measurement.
{"material": "amorphous Si₇₉La₂₁ oxynitride with 21% N", "family": "silicate glasses and oxynitrides", "design": {"base": "Si", "second": "La", "second_percent": 21, "third": null, "third_percent": 0, "fourth": null, "fourth_percent": 0, "nitrogen": 21}, "nominal_atomic_percent": {"La": 7.74, "N": 13.26, "O": 49.9, "Si": 29.1}, "method": "One cell of this glass, which learned potentials quenched from the melt and DFT then relaxed. One cell's values scatter about the glass's. Springs kept the hot anions from pairing. So fast a quench leaves more disorder than a real glass has, and the composition may really crystallise or unmix. VASP then calculated the cells in r²SCAN+rVV10 at one k-point, without spin. A cell counts as relaxed if no force is over 0.15 eV/Å. A learned potential proposes how the ions follow a strain or a field, and directions in which it slides are pinned. That can leave one cell's modulus a fifth too high. The moduli are Voigt's averages, an upper bound. Neighbours are counted within 1.32 times the cation's usual distance to its three nearest anions, and their means are over the cations. The mean bond length averages each kind of bond's median. The formation energy is from the elements' crystals and molecules, whose runs had their own cutoff and k-meshes, with no correction. The electrons' responses are plain r²SCAN's. The spectrum is of independent electrons on a finer mesh, with the empty bands raised by HSE06's shift. Tauc's line is fitted where α is 30,000 to 200,000 per cm, and no gap is given where it ends well below the cells' lowest transitions. The index is at 633 nm, from ε∞ in a finite field, with that spectrum's dispersion.", "check_against_measurements": {"summary": "Against measurements on dense films and bulk glasses of oxides and oxynitrides, this method's mean error, and its root-mean-square error in a change, were: density 1% low and 5% (45 cases); Young's modulus 18% low and 21% (29 cases); index 1% high and 3% (34 cases); dielectric constant κ 3% low and 37% (76 cases); Tauc gap 13% low and 23% (31 cases, and 1 with no value). Over amorphous materials of all sorts, they were 1% high and 2% for 50 bond lengths, and 1% high and 13% for 53 coordination numbers. No formation energy or thermal conductivity was compared.", "properties": {"density": {"bar": "met", "least_change_taken_as_resolved": "12%"}, "Young's modulus": {"bar": "missed, with an error in a change of 21% (23% among films), against a bar of 11% and 64% for predicting no change", "least_change_taken_as_resolved": "26%"}, "refractive index": {"bar": "missed, with an error in a change of 4.1% among films, against a bar of 3.5% and 19% for predicting no change", "least_change_taken_as_resolved": "7%"}, "dielectric constant κ": {"bar": "missed, with an error in a change of 37% (45% among films), against a bar of 15% and 90% for predicting no change", "least_change_taken_as_resolved": "57%"}, "Tauc gap": {"bar": "missed, with an error in a change of 23%, against a bar of 9% and 39% for predicting no change", "least_change_taken_as_resolved": "26%"}, "mean bond length": {"bar": "missed, with an error in a change of 2.7% among films, against a bar of 2% and 22% for predicting no change", "least_change_taken_as_resolved": "4%"}, "mean coordination number": {"bar": "missed, with an error in a change of 13% (15% among films), against a bar of 10% and 69% for predicting no change", "least_change_taken_as_resolved": "17%"}}}, "atoms_in_the_cell": {"La": 8, "N": 14, "O": 51, "Si": 30}, "density_g_per_cm3": 3.733, "youngs_modulus_gpa": 94.963, "mean_coordination": 4.763, "mean_bond_length_angstrom": 1.95, "formation_energy_ev_per_atom": -2.686, "static_dielectric_constant": 11.085, "refractive_index": 1.787, "tauc_gap_ev": 5.62, "bulk_modulus_gpa": 82.414, "shear_modulus_gpa": 36.302, "electronic_dielectric_constant": 3.137, "hse06_gap_between_levels_at_gamma_ev": 5.258, "failures": [], "structure_from_the_learned_potential": {"cubic_cell_side_angstrom": 11.0, "positions_angstrom": {"La": [[4.871, 6.329, 10.228], [2.642, 1.581, 5.293], [8.551, 7.455, 1.298], [5.158, 2.614, 1.123], [2.004, 6.13, 6.204], [10.988, 9.781, 5.268], [5.829, 7.447, 4.165], [2.974, 2.829, 9.123]], "N": [[4.686, 0.953, 3.842], [5.01, 10.553, 1.484], [8.754, 7.769, 8.024], [6.999, 1.482, 10.836], [1.642, 7.661, 4.134], [6.157, 7.93, 6.632], [2.346, 10.111, 9.679], [9.443, 6.312, 10.334], [0.572, 7.64, 9.133], [6.969, 9.928, 10.666], [1.193, 5.351, 2.335], [7.717, 5.716, 3.683], [4.481, 0.35, 9.884], [9.156, 0.072, 4.388]], "O": [[9.139, 1.198, 6.877], [0.048, 9.59, 10.945], [4.44, 8.804, 10.873], [3.119, 1.191, 0.867], [0.737, 1.471, 0.106], [6.882, 1.211, 5.576], [1.009, 5.237, 10.437], [10.918, 10.351, 2.54], [6.658, 2.978, 3.635], [4.785, 2.9, 5.47], [3.295, 4.116, 7.15], [0.497, 7.898, 1.661], [4.589, 3.828, 10.236], [4.351, 9.642, 7.738], [0.204, 1.757, 8.77], [6.964, 0.64, 8.511], [9.016, 2.601, 9.248], [2.212, 10.254, 4.855], [0.072, 7.817, 6.485], [6.331, 8.023, 1.727], [10.813, 3.241, 6.7], [10.863, 9.77, 8.241], [7.11, 7.358, 10.452], [8.044, 3.906, 1.694], [9.277, 1.576, 2.122], [1.44, 2.421, 2.689], [8.466, 10.299, 1.706], [3.942, 6.969, 8.063], [3.999, 9.084, 3.429], [10.061, 5.466, 5.528], [10.265, 3.758, 3.064], [3.147, 6.165, 0.624], [2.355, 3.566, 0.661], [5.935, 4.848, 6.666], [9.449, 0.53, 10.571], [1.536, 4.004, 4.727], [0.627, 0.857, 6.259], [5.663, 4.773, 2.064], [8.437, 4.299, 7.034], [6.342, 9.703, 3.872], [3.575, 8.129, 5.802], [3.148, 0.986, 7.62], [4.046, 5.558, 5.093], [10.784, 5.367, 8.101], [10.122, 6.877, 3.418], [7.12, 5.65, 8.799], [10.133, 3.204, 0.333], [6.581, 3.122, 8.507], [8.428, 7.625, 5.298], [2.313, 9.85, 1.355], [8.147, 9.894, 6.494]], "Si": [[5.821, 1.936, 4.595], [4.598, 8.146, 7.168], [5.782, 9.2, 0.747], [0.879, 3.914, 3.286], [7.024, 4.456, 7.747], [1.941, 5.178, 0.793], [1.798, 2.075, 1.122], [7.535, 2.03, 9.221], [3.508, 10.718, 8.59], [3.532, 10.422, 0.288], [0.855, 9.346, 9.544], [7.755, 8.326, 6.679], [10.306, 1.915, 10.217], [4.509, 4.398, 6.083], [9.458, 3.143, 1.787], [0.763, 9.497, 1.385], [0.743, 6.92, 2.948], [2.824, 8.809, 4.485], [10.451, 8.173, 7.923], [8.16, 6.804, 9.354], [5.069, 10.417, 3.197], [9.042, 6.298, 4.537], [6.141, 0.188, 9.856], [7.006, 4.425, 2.873], [9.991, 4.59, 6.898], [10.943, 6.128, 9.619], [9.428, 0.116, 2.789], [8.08, 0.103, 0.301], [8.245, 0.36, 5.769], [10.641, 1.698, 7.21]]}}, "structure_relaxed_by_dft": {"cubic_cell_side_angstrom": 10.968, "positions_angstrom": {"La": [[4.83, 6.316, 10.181], [2.604, 1.605, 5.242], [8.547, 7.293, 1.336], [5.142, 2.599, 1.1], [1.988, 6.151, 6.211], [10.932, 9.735, 5.234], [5.791, 7.402, 4.15], [2.885, 2.847, 9.095]], "N": [[4.661, 0.957, 3.807], [5.03, 10.504, 1.474], [8.714, 7.749, 8.021], [6.996, 1.462, 10.792], [1.629, 7.649, 4.125], [6.124, 7.897, 6.613], [2.355, 10.075, 9.654], [9.418, 6.251, 10.299], [0.565, 7.617, 9.109], [6.968, 9.884, 10.596], [1.164, 5.33, 2.332], [7.698, 5.69, 3.69], [4.469, 0.351, 9.869], [9.124, 0.076, 4.381]], "O": [[9.099, 1.201, 6.868], [0.045, 9.572, 10.904], [4.458, 8.753, 10.845], [3.123, 1.167, 0.901], [0.764, 1.469, 0.094], [6.842, 1.218, 5.577], [1.054, 5.2, 10.39], [10.879, 10.325, 2.526], [6.657, 2.954, 3.613], [4.744, 2.904, 5.421], [3.274, 4.129, 7.125], [0.475, 7.866, 1.641], [4.528, 3.822, 10.195], [4.349, 9.649, 7.703], [0.214, 1.749, 8.741], [6.939, 0.659, 8.458], [9.007, 2.612, 9.238], [2.194, 10.246, 4.802], [0.05, 7.798, 6.471], [6.379, 8.01, 1.757], [10.795, 3.209, 6.665], [10.833, 9.76, 8.211], [7.08, 7.306, 10.456], [8.026, 3.929, 1.665], [9.213, 1.577, 2.112], [1.407, 2.397, 2.706], [8.422, 10.266, 1.7], [3.883, 6.973, 8.025], [3.996, 9.044, 3.393], [10.059, 5.447, 5.51], [10.209, 3.742, 3.089], [3.149, 6.168, 0.667], [2.37, 3.551, 0.715], [5.928, 4.824, 6.605], [9.442, 0.524, 10.533], [1.538, 3.999, 4.73], [0.623, 0.827, 6.232], [5.639, 4.769, 2.065], [8.43, 4.298, 7.021], [6.319, 9.682, 3.915], [3.55, 8.133, 5.778], [3.126, 1.019, 7.601], [4.04, 5.569, 5.051], [10.806, 5.332, 8.069], [10.089, 6.87, 3.422], [7.069, 5.664, 8.747], [10.142, 3.202, 0.349], [6.567, 3.135, 8.49], [8.404, 7.597, 5.298], [2.314, 9.802, 1.35], [8.145, 9.86, 6.487]], "Si": [[5.792, 1.929, 4.573], [4.567, 8.148, 7.135], [5.819, 9.155, 0.735], [0.861, 3.903, 3.296], [7.004, 4.455, 7.708], [1.952, 5.161, 0.811], [1.805, 2.056, 1.145], [7.522, 2.039, 9.195], [3.498, 10.714, 8.565], [3.547, 10.369, 0.289], [0.86, 9.322, 9.51], [7.72, 8.3, 6.672], [10.292, 1.911, 10.19], [4.483, 4.398, 6.045], [9.43, 3.138, 1.785], [0.758, 9.468, 1.372], [0.737, 6.903, 2.938], [2.811, 8.799, 4.446], [10.403, 8.162, 7.913], [8.129, 6.776, 9.341], [5.064, 10.384, 3.186], [9.02, 6.275, 4.544], [6.129, 0.183, 9.805], [6.987, 4.409, 2.867], [9.987, 4.564, 6.878], [10.929, 6.093, 9.591], [9.381, 0.117, 2.777], [8.069, 0.082, 0.277], [8.204, 0.359, 5.759], [10.611, 1.673, 7.185]]}}, "run_times": ["melt and quench on the learned potential PET-MAD-S 1.6 (with VASP's single points, to correct its pressure), 6 runs (95 to 103 atoms): 5,877 to 8,955 s each on 4 vCPUs (AMD EPYC).", "r²SCAN+rVV10 relaxation in VASP, 6 runs (95 to 103 atoms): 268 to 1,164 s each on 16 vCPUs (AMD EPYC, Intel Xeon).", "r²SCAN response to a field in VASP, 4 runs (95 to 103 atoms): 1,688 to 2,919 s each on 16 vCPUs (AMD EPYC).", "r²SCAN+rVV10 force constants in VASP, 4 runs (95 to 103 atoms): 593 to 1,526 s each on 16 vCPUs (AMD EPYC, Intel Xeon).", "r²SCAN+rVV10 elastic constants in VASP, 6 runs (95 to 103 atoms): 773 to 1,616 s each on 16 vCPUs (AMD EPYC, Intel Xeon).", "HSE06 levels in VASP, 4 runs (95 to 103 atoms): 157 to 369 s each on 16 vCPUs (AMD EPYC, Intel Xeon).", "r²SCAN optical spectrum in VASP, 4 runs (95 to 103 atoms): 763 to 1,176 s each on 16 vCPUs (AMD EPYC, Intel Xeon).", "r²SCAN response to a field in VASP (again, by damped steps, as the Born charges had missed their sum rule) (98 atoms): 2,802 s on 16 vCPUs (AMD EPYC)."]}